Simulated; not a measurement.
{"formula": "Y4CoCr3O12", "space_group": "P-1", "property": "band gap and magnetic moments under pressure", "method": {"name": "r²SCAN+U (U = 2.3 eV on Co and 1 eV on Cr), from cells of slightly less and more volume with the shape and atoms relaxed, at 0 K", "program": "dft", "known_error": "In our tests of r²SCAN on nine mostly stiff crystals without moments, the gap's dE/d ln V was on average 1.0 eV from the measured one and its dE/dP 7 meV per GPa, though a soft crystal's error per GPa can be many times that, and those tests say nothing of a magnet's slopes."}, "notes": ["The remaining notes are on the crystal's structure and ground state.", "In our tests on oxides, the gap in r²SCAN with a U missed measured ones by 0.5 eV on average, and was about as often too wide as too narrow.", "r²SCAN+U can choose the wrong magnetic order, or give one to a crystal that really has none."], "caution": "Some of these results are doubtful; see the notes after them.", "values": {"gap_slope_with_pressure_meV_per_GPa": 4.4, "gap_slope_with_log_volume_eV": -0.9, "least_direct_gap_slope_with_log_volume_eV": -1.23, "log_moment_slope_with_log_volume": 0.54, "hydrostatic_bulk_modulus_GPa": 205}, "structure": {"cell": {"a": 5.223, "b": 5.51, "c": 7.506, "alpha": 90.28, "beta": 90.11, "gamma": 90.1}, "sites": [["Y", "2i", 0.0164, 0.4309, 0.2478], ["Y", "2i", 0.4806, 0.9334, 0.2481], ["Co", "1a", 0, 0, 0], ["Cr", "1b", 0, 0, 0.5], ["Cr", "1e", 0.5, 0.5, 0], ["Cr", "1h", 0.5, 0.5, 0.5], ["O", "2i", 0.105, 0.9664, 0.7539], ["O", "2i", 0.1921, 0.7017, 0.0529], ["O", "2i", 0.1926, 0.6978, 0.4471], ["O", "2i", 0.3017, 0.197, 0.0531], ["O", "2i", 0.3065, 0.1976, 0.4462], ["O", "2i", 0.3969, 0.4658, 0.7505]], "relaxed_in": "r²SCAN+U (U = 2.3 eV on Co and 1 eV on Cr)", "starting_structure": "a guess, made by putting other elements into another crystal's structure, and relaxing or resizing it with learned potentials"}, "ground_state": {"method": "r²SCAN+U", "program": "dft", "energy_above_hull_meV_per_atom": 4, "band_gap_eV": 1.79, "magnetic_order": "ferrimagnetic"}, "notes_on_the_results": {"notes": ["With 2% less and more volume (steps of 0.02 in ln V), and the shape and atoms relaxed, in the same magnetic order, the pressure changes by +4.27 and −3.91 GPa, which is a bulk modulus of 205 GPa. Each 1% of volume changes a by 0.34%, b by 0.31% and c by 0.35%, and the angles too.", "The r²SCAN+U gap changes by +16 meV when squeezed and by −19 meV when stretched, so dE/d ln V is −0.90 eV and dE/dP is 4.4 meV per GPa.", "The least direct gap changes by +24 meV when squeezed and by −26 meV when stretched, so its dE/d ln V is −1.23 eV and its dE/dP is 6.0 meV per GPa.", "The integral of the spin density's size, which is 0.50 μB per atom, changes by −1.09% when squeezed and by +1.06% when stretched, so d ln m/d ln V is 0.54. The net moment doesn't change.", "A slope of under 1 eV in the volume is within the method's error, so even its sign is unsure."]}, "run_times": {"this_property": ["r²SCAN+U relaxation in a fixed cell, 9 runs (20 atoms, 192 k-points, spin-polarised): from 40 s (1 step) to 93 s (4 steps) on 16 vCPUs (AMD EPYC), summing to 11 min.", "r²SCAN+U single point with band energies, 3 runs (20 atoms, 192 k-points, spin-polarised): from 36 s (bands at 72 k-points) to 43 s (bands at 94 k-points) on 16 vCPUs (AMD EPYC), summing to 2.0 min.", "Together these used 3.4 vCPU-hours."]}}